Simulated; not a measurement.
{"defect": "Al in place of Si", "place": "0.8 Å into the amorphous Si₃N₄ from interface 2, the N face, (000-1), of Al₀.₂₅Ga₀.₇₅N under Si₃N₄", "stack": "Si₃N₄ on the polar faces of Al₀.₂₅Ga₀.₇₅N", "series": ["Al on the Si site of amorphous Si₃N₄ in a stack of Si₃N₄ on the polar faces of Al₀.₂₅Ga₀.₇₅N, by its depth at interface 2, the N face, (000-1), of Al₀.₂₅Ga₀.₇₅N under Si₃N₄"], "model": "The clean cell has 292 atoms and is 11.5 × 11.5 Å in the plane. It repeats 12 Å of Al₀.₂₅Ga₀.₇₅N and 11 Å of amorphous Si₃N₄, with no vacuum. In the plane the Al₀.₂₅Ga₀.₇₅N has r²SCAN's lattice constant of GaN (a = 3.184 Å). About a quarter of each plane's cations are Al, at random, but its band edges are an ordered alloy's. The film is one small network of about 3.0 g/cm³, which stands in for the glass. 10% of its atoms are H, which its band edges and permittivity leave out. Interface 1 has ten Ga–N and three Al–N bonds to the film. Interface 2 has seven N–Si bonds to the film, with three threefold N atoms left unbonded to it. Both faces' bonding was chosen by counting electrons, to fill every bond and to offset the crystal's polarisation. In r²SCAN the highest filled level, which lies mostly on N in the film, is 0.5 eV over the channel's valence edge. The cell has one twofold N atom, five fourfold N atoms and one fivefold Si atom. The cell has the bonds of a model of Si₃N₄ on the polar faces of GaN. That is one of 48 networks that were annealed by switching bonds under a model of springs, with 21 H atoms on chosen sorts of site. The learned potential PET-MAD relaxed the lowest, and r²SCAN chose among eight for a low energy, a clean gap, a small field in the channel and a usual density. The cell was aged until 47 anneals and pushes with PET-MAD proposed nothing that r²SCAN put 0.01 eV lower. r²SCAN then relaxed its atoms and its period. A real interface has many local structures, and this is only one.", "method": "Plane-wave PAW DFT in our DFT code, with waves that fade out about a cutoff of 510 eV and end at 561, the one k-point (¼, ¼, ¼) and 0.01 eV of Gaussian smearing. The meta-GGA r²SCAN and the screened hybrid HSE06 each relaxed all the atoms, at a fixed lattice. The learned potential PET-MAD, which knows no charge, relaxed 50 starts near this site and proposed 9 forms. Rough neutral single points, and then the relaxed states' orbitals, suggested which charges could be stable with the Fermi level between about 0.0 and 5.0 eV on HSE06's scale below. No charge past ±4 was tried, nor past ±2 in a cell that differs from the clean one only by an O atom or an added H. r²SCAN relaxed the likeliest forms, and some that were built by rule, with the charge +1, 0 or −1. In each charge that it held, it also relaxed any new form among the lowest two that another learned potential found from those forms and 32 or more distortions. That search had two rounds, whose starts and forms are counted together, repeats included. The second had more and other distortions, and handed up to twice as many forms to r²SCAN. HSE06 relaxed the lowest of them and further starts, with the charge +1, 0 or −1. Each charge's lowest state was then solved again, in every functional, with a free spin and a search for lower electronic states. A charge counts only if it stays at the defect. Its periodic images are removed by this study's own solution of Komsa and Pasquarello's model, with a Gaussian charge and a fitted dipole between layers of calculated permittivity, lined up at the far atoms. As a check, HSE06 relaxed each state again in a cell of twice the area, without that search. A layer's band edges are calculated apart, in the same functional on a k-mesh, and lined up by the potential at its inner atoms. They are the bulk material's, and lack a thin layer's confinement, though a monolayer's are those of the lone sheet. A crystal's have r²SCAN's shift from spin–orbit coupling, which nothing else has, and a glass's lie in the tails of its bands. No energy has vibrations or temperature.", "known_errors": "Against 10 measured levels of dangling bonds at Si and SiC under SiO₂, HSE06 was 0.58 eV off on average (28% of the gap). That failed our check, as it did no better between like cases than predicting no change. On Si its +1/0 levels were on average 0.31 eV too low (28%), and its 0/−1 levels 0.13 eV too high (12%). On SiC those of a C adatom over a second-layer C, which may not be the measured centre, were 2.01 eV too high (62%). On the hollow site, which was tried afterwards, its +1/0 level was 0.43 eV too low (13%), and its 0/−1 level 0.92 eV too high (28%). Against 46 measured levels of main-group defects in bulk crystals, placed in the middle of such stacks' channels, HSE06 gave a value for 43, and was 0.13 eV off on average (7% of the gap). That missed our marks, but beat predicting no change between like cases. Against 24 measured levels of transition metals placed likewise, HSE06 was 0.18 eV off on average (13% of the gap). That passed our check. Against 9 measured levels in insulators, which are less surely assigned, HSE06 gave a value for 7, and was 0.54 eV off on average (8% of the insulator's calculated gap), mostly too low. That missed our marks, but beat predicting no change between like cases. Against 36 measured valence offsets at insulators, HSE06 was 0.73 eV off on average (36% of their size), mostly too low. That missed our marks, but beat predicting no change between like cases. HSE06's isotropic hyperfine couplings were a median of 22% from 9 measured ones. That missed our marks, but beat predicting no change between like cases. This stack's HSE06 barrier for holes from Al₀.₂₅Ga₀.₇₅N into amorphous Si₃N₄, at its (0001) face, is 0.83 eV (19% of the latter layer's calculated gap) under one laboratory's measurement. This stack's HSE06 barrier for electrons from Al₀.₂₅Ga₀.₇₅N into amorphous Si₃N₄, at its (0001) face, is 0.70 eV (94%) over one laboratory's measurement. At the nitride's K centre (a dangling bond on Si with three N behind it), HSE06 had the neutral's spin on that Si, as measured, at 6 of 6 sites, and the measured negative U at 2 of 6 sites (with no value at 1). The mean of its two levels was 1.22 eV too low (27% of the gap). This is no independent check. A 4×4 k-mesh moved r²SCAN's formation energies of seven defects by up to 0.03 eV (about 1%) in a stack on Si that is 12 Å wide, and a Si vacancy's by 0.18 eV (about 5%) in one of 11 Å. The search for forms had one round unless the method says two, and it can miss a lower one, above all in a glass. After one round, a harder search put some charge over 0.1 eV lower in r²SCAN in 18 of 70 random defects, by 0.55 eV on average (19% of those formation energies) and up to 1.3. After two, a third round did so in 8 of 50 others, by 0.47 eV on average (23% of those formation energies) and up to 1.0. A state with fewer than two unpaired electrons had our DFT code's light search for lower electronic states, and its standard one lowered none of 180 such states. In 139 defects, VASP's r²SCAN levels on the same structures differed by 0.02 eV on average (0.8% of the first layer's HSE06 gap).", "notes": ["A level within about 1 eV of an edge of amorphous Si₃N₄ may be that of a carrier which the glass traps by itself, beside the defect.", "In HSE06 the valence band of amorphous Si₃N₄ reaches into the gap of Al₀.₂₅Ga₀.₇₅N, to 0.53 eV, so a level or a Fermi level under that lies in that band."], "conventions": "Edges, levels and orbitals count from each functional's own valence edge of Al₀.₂₅Ga₀.₇₅N, where that layer comes nearest to the defect. A formation energy has the Fermi level there, and exchanges atoms with fcc Al and Si. A solid element has its r²SCAN structure, a dense k-mesh, and no spin unless it's Cr, Mn, Fe, Co or Ni. A hybrid's energy for a metal is a doubtful zero, as the program often warned there of an unstable state, and its search lowered Co and Ni by 0.1 to 0.3 eV an atom. Atoms keep their numbers in the clean stack. The near atoms' places count from the defect's centre, with z across the layers. Each is at its periodic image nearest that, so a bond may cross the cell's edge. An IAO charge is an atom's charge in our DFT code's intrinsic atomic orbitals. A distortion includes any shift of whole layers against each other, which so small a cell can exaggerate.", "the_site_in_the_clean_stack_in_HSE06": {"atoms": [{"atom": "Si192", "bonds_angstrom": ["N 1.692", "N 1.726", "N 1.745", "N 1.840"], "bond_angles_degrees": [103.2, 103.8, 105.0, 108.7, 115.2, 121.4], "iao_charge": 1.42}]}, "band_edges_eV": {"HSE06": {"Al₀.₂₅Ga₀.₇₅N": {"valence": 0.0, "conduction": 3.72}, "amorphous Si₃N₄": {"valence": 0.53, "conduction": 4.97}}, "HISS": {"Al₀.₂₅Ga₀.₇₅N": {"valence": 0.0, "conduction": 4.6}, "amorphous Si₃N₄": {"valence": 0.48, "conduction": 5.76}}, "TASK": {"Al₀.₂₅Ga₀.₇₅N": {"valence": 0.0, "conduction": 3.68}, "amorphous Si₃N₄": {"valence": 0.61, "conduction": 5.12}}, "r²SCAN": {"Al₀.₂₅Ga₀.₇₅N": {"valence": 0.0, "conduction": 2.9}, "amorphous Si₃N₄": {"valence": 0.61, "conduction": 4.16}}, "G₀W₀ from HSE06, in the bulk crystal, on HSE06's scale, with no like correction to the defect's levels": {"known_error": "G₀W₀'s edges aren't shown to be better than the hybrids'. It has no vertex terms or vibrations, its gap of Si is 1.41 eV, or 26% over the 1.12 measured at room temperature, and a start from r²SCAN made seven crystals' gaps 6 to 15% narrower.", "Al₀.₂₅Ga₀.₇₅N": {"valence": -0.83, "conduction": 3.66}}}, "lowest held charges as the Fermi level rises through the gap of Al₀.₂₅Ga₀.₇₅N": {"HSE06": ["0", "−1"], "HISS": ["0", "−1"], "TASK": ["0", "−1"], "r²SCAN": ["−1"]}, "charge_transition_levels": [{"charges": "0/−1", "eV": {"HSE06": 1.03, "HISS": 1.44, "TASK": 0.57}, "against Al₀.₂₅Ga₀.₇₅N": {"in the gap": ["HSE06", "HISS", "TASK"]}, "in_HSE06": {"both_charges_can_be_the_lowest": true, "mass_weighted_distortion_angstrom_root_u": 1.7, "from the edges of Al₀.₂₅Ga₀.₇₅N, eV": {"over_valence": 1.03, "under_conduction": 2.69}, "from the edges of amorphous Si₃N₄, eV": {"over_valence": 0.5, "under_conduction": 3.94}, "at the fixed atoms of charge 0": {"vertical_level_eV": 1.99, "relaxation_energy_eV": 0.96}, "eV in a cell of twice the area": 1.05}}], "charge_states": [{"charge": "0", "formation_energy_eV": {"HSE06": 1.48, "HISS": 1.4}, "in_HSE06": {"net_spin_moment_mu_B": 1, "atoms": [{"atom": "Al293", "bonds_angstrom": {"N254": 1.77, "N2": 1.803, "N274": 1.818, "N244": 2.102}, "bond_angles_degrees": [101.8, 104.2, 104.8, 106.7, 118.4, 121.8], "iao_charge": 1.06}, {"atom": "N244", "bonds_angstrom": {"Si221": 1.816, "Si219": 1.853, "Al293": 2.102}, "bond_angles_degrees": [104.3, 112.1, 139.2], "iao_charge": -0.73, "iao_charge_in_the_clean_stack": -1.06}], "new_bonds_angstrom": {"N2–Al293": 1.8, "N244–Al293": 2.1, "N254–Al293": 1.77, "N274–Al293": 1.82}, "largest_move_of_a_host_atom_angstrom": {"within 5 Å": 0.19, "beyond": 0.1}, "hirshfeld_spins": {"N244": 0.67}, "hyperfine_couplings_MHz": [{"atom": "N244", "isotope": "N-14", "isotropic": 34.5, "principal_values": [-3.5, -2.6, 109.7]}, {"atom": "Si221", "isotope": "Si-29", "isotropic": 32.2, "principal_values": [30.8, 32.6, 33.3]}, {"atom": "Si219", "isotope": "Si-29", "isotropic": 29.4, "principal_values": [28.3, 29.2, 30.8]}, {"atom": "N10", "isotope": "N-14", "isotropic": 11.4, "principal_values": [7.5, 7.5, 19.3]}], "localised_orbitals": [{"eV": 1.76, "spin": "down", "filling": 0.0, "share_on_the_near_atoms": 0.81, "largest_shares": {"N244": 0.63}}], "included_correction_for_periodic_images_eV": 0.0, "near_atoms_angstrom": {"Al293": [0.0, 0.0, 0.0], "N254": [0.33, 1.54, -0.8], "N2": [0.01, -0.05, 1.8], "N274": [1.34, -1.09, -0.56], "N244": [-2.0, -0.34, -0.53], "Si187": [0.73, -1.71, -2.01], "Ga28": [-1.25, 1.32, 2.24], "Si190": [0.67, 1.34, -2.47], "Al16": [-0.33, -1.86, 2.23], "Ga18": [1.83, 0.53, 2.32], "Si209": [-0.61, 2.91, -0.47], "Si221": [-2.16, -2.15, -0.54], "N251": [-0.95, -2.31, -1.91], "Si188": [3.01, -0.95, -0.05], "N258": [0.87, -0.29, -3.11], "Si219": [-3.06, 1.15, -0.27], "N9": [-2.02, -2.34, 1.31]}}, "change of HSE06's formation energy in a cell of twice the area, eV": 0.0}, {"charge": "−1", "formation_energy_eV": {"HSE06": 2.51, "HISS": 2.84, "r²SCAN": 1.85}, "in_HSE06": {"net_spin_moment_mu_B": 0, "atoms": [{"atom": "Al293", "bonds_angstrom": {"N254": 1.789, "N2": 1.832, "N274": 1.856, "N244": 1.993}, "bond_angles_degrees": [100.9, 102.8, 105.2, 109.9, 114.0, 124.1], "iao_charge": 1.05}], "new_bonds_angstrom": {"N2–Al293": 1.83, "N244–Al293": 1.99, "N254–Al293": 1.79, "N274–Al293": 1.86}, "largest_move_of_a_host_atom_angstrom": {"within 5 Å": 0.19, "beyond": 0.09}, "included_correction_for_periodic_images_eV": 0.11, "near_atoms_angstrom": {"Al293": [-0.12, -0.02, -0.05], "N254": [0.35, 1.54, -0.78], "N2": [-0.01, -0.04, 1.78], "N274": [1.3, -1.09, -0.56], "N244": [-2.01, -0.32, -0.62], "Si187": [0.71, -1.73, -2.01], "Si190": [0.68, 1.33, -2.45], "Ga28": [-1.27, 1.32, 2.24], "Al16": [-0.35, -1.85, 2.22], "Ga18": [1.8, 0.53, 2.29], "Si209": [-0.61, 2.9, -0.47], "Si221": [-2.17, -2.05, -0.59], "Si188": [2.97, -0.95, -0.05], "Si219": [-3.02, 1.06, -0.26], "N251": [-0.92, -2.38, -1.95], "N258": [0.89, -0.29, -3.1], "N9": [-2.04, -2.34, 1.32]}}, "change of HSE06's formation energy in a cell of twice the area, eV": 0.01}], "to_add_to_HSE06's_formation_energies_eV": {"with Si from amorphous Si₃N₄ that is in equilibrium with the element N": -2.1}, "charges_tried_and_not_held": {"HSE06": {"+1": "a hole lay in the stack's own filled states, wholly or in part"}, "r²SCAN": {"0": "a hole lay in the stack's own filled states, wholly or in part"}}, "agreement_of_the_functionals": {"formation_energies_of_one_sign": "2 of 2"}, "run_times": ["r²SCAN relaxation in our DFT code (292 atoms): 58 s on 16 vCPUs (AMD EPYC).", "search of the defect's forms with the learned potential PET-MAD, 2 runs (292 atoms): 269 to 406 s each on 16 vCPUs (AMD EPYC, Intel Xeon).", "r²SCAN single point with a search for lower states in our DFT code (292 atoms): 137 s on 16 vCPUs (AMD EPYC).", "r²SCAN rough single points on the proposed forms in our DFT code, 3 runs (292 atoms): 55 to 177 s each on 16 vCPUs (AMD EPYC, AMD EPYC 9755, Intel Xeon Platinum 8488C).", "r²SCAN relaxation in our DFT code, 9 runs (292 atoms): 13 to 47 s each on one H100.", "relaxations with a learned potential, and not DFT, 2 runs (292 atoms): 8 to 16 s each on one shared H100.", "r²SCAN single point with a search for lower states in our DFT code (292 atoms): 12 s on one H100.", "HSE06 relaxation in our DFT code (292 atoms): 342 s on 16 vCPUs (AMD EPYC).", "HSE06 single point with a search for lower states in our DFT code (292 atoms): 37 s on one H200.", "HSE06 relaxation in our DFT code, 5 runs (292 to 584 atoms): 18 to 86 s each on one H100.", "HSE06 single point with a search for lower states in our DFT code, 3 runs (292 atoms): 36 to 47 s each on one H100.", "HISS single point with a search for lower states in our DFT code, 2 runs (292 atoms): 50 to 56 s each on one H100.", "HISS single point with a search for lower states in our DFT code (292 atoms): 59 s on one H200.", "TASK single point with a search for lower states in our DFT code, 2 runs (292 atoms): 16 to 26 s each on one H100.", "TASK single point with a search for lower states in our DFT code (292 atoms): 134 s on 16 vCPUs (AMD EPYC).", "HSE06 relaxation in our DFT code (584 atoms): 32 s on one H200."]}